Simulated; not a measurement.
{"formula": "Sr2Rh3AgBi4", "space_group": "P-4m2", "property": "optical response and colour of a metal", "method": {"name": "r²SCAN+rVV10", "program": "dft", "known_error": "In our tests on 21 metals, its reflectance near 633 nm missed the measured one by 4 percentage points in the median, but by 19 to 28 in copper, TiN and AuAl₂, and in an earlier test by 38 in VN."}, "notes": ["The spectrum is that of independent particles, without local fields or spin–orbit coupling. The free electrons' damping isn't calculated, but taken as 0.1 eV. The transitions between bands are smeared by 0.1 eV, and their lifetimes, which would smooth peaks and dips, are left out.", "A reflectance is a flat surface's at normal incidence, and the colour is that of its mirror reflection in daylight. They and ε are means over polarisations. The film is free-standing and has that mean ε, and the sunlight is AM1.5G. The sphere is far smaller than the wavelength, and a value for a range is a mean over photon energy. The dip is the lowest clear local minimum from 390 to 750 nm, and its place is only rough.", "The lowest plasmon is taken as the first energy at which ε₁ rises through zero with an ε₂ under 2, or under 5 if that zero is sharp. The strongest peak of energy loss can lie far higher. Over 8 eV ε₁ often grazes zero, so the plasmon can be many eV wide, and another zero could have counted. Its energy hasn't been tested against measurement."], "values": {"unscreened_plasma_energy_of_free_electrons_eV": 3.97, "least_unscreened_plasma_energy_over_polarisations_eV": 2.97, "polarisation_of_plasmon_and_onset": "across c", "lowest_plasmon_eV": 13.12, "interband_onset_eV": null, "reflectance_percent": {"450 nm": 28, "550 nm": 44, "633 nm": 51, "650 nm": 52}, "permittivity_at_633_nm": {"ε1": -3.5, "ε2": 9.6}, "dip_in_reflectance": {"wavelength_nm": 450, "reflectance_percent": 28}, "interband_ε2": {"0.5 eV": 60, "0.75 eV": 38, "1 eV": 28, "1.25 eV": 20, "1.5 eV": 14, "2 eV": 9.2, "3 eV": 7.5, "5 eV": 7.4}, "plasmonic_quality_−ε1/ε2_at_633_nm": 0.37, "colour_CIELAB": {"L*": 72, "a*": 1, "b*": 18, "C*": 18}, "sunlight_absorbed_by_an_opaque_piece_percent": 44, "daylight_through_a_10_nm_film_percent": 48, "width_of_hyperbolic_range_eV": 0.0, "absorption_of_a_small_sphere_in_water_um2_per_um3": {"400 to 700 nm": 25, "700 to 1350 nm": 7.8}, "mean_interband_ε2_from_800_to_2500_nm": 30}, "structure": {"cell": {"a": 4.8, "c": 10.689}, "sites": [["Sr", "2g", 0, 0.5, 0.2466], ["Rh", "1a", 0, 0, 0], ["Rh", "2g", 0, 0.5, 0.6188], ["Ag", "1b", 0.5, 0.5, 0], ["Bi", "1c", 0.5, 0.5, 0.5], ["Bi", "1d", 0, 0, 0.5], ["Bi", "2g", 0, 0.5, 0.8665]], "relaxed_in": "r²SCAN+rVV10", "starting_structure": "a calculated one from the Alexandria database"}, "ground_state": {"method": "r²SCAN+rVV10", "program": "dft", "energy_above_hull_meV_per_atom": 81, "magnetic_order": "none"}, "notes_on_the_results": {"notes": ["The free electrons' plasma energy is 3.97 eV (4.4 across c and 3.0 along c). The plasmon is given for light polarised across c, where the crystal conducts best. That polarisation's ε₁ first rises through zero at 2.28 eV, but with an ε₂ of 7.2 that is too damped to count as a plasmon. The lowest zero that is sharp, or has little loss, is the plasmon at 13.12 eV.", "Up to 8 eV, the mean ε₂ of the transitions between bands has a local peak of 9.6 at 4.1 eV. For light polarised across c, the ε₂ of the transitions between bands is already over 1 at 0.3 eV, the lowest energy that is looked at, so no onset is given. A clear window, in which it stays under 1 just above the plasmon, is looked for only where the plasmon lies under 5 eV.", "At 633 nm, by axis, ε is −2.4 + 9.1i across c and −5.8 + 10i along c. Depending on the polarisation, it reflects 47% across c and 57% along c, a contrast of 10 points.", "Between 0.5 and 5 eV, a small sphere of it in water absorbs with its most prominent peak at 2.46 eV, where its cross-section for each volume is 35 μm² per μm³ and ε is −2.5 + 4.4i for the polarisation that absorbs most. By 5 eV that cross-section has risen further, to 64. The sphere's plasmon needs ε₁ near −3.5 and a small ε₂.", "From 5.43 eV to 6.21 eV, ε₁ is negative for one polarisation and positive for another, and that is the widest of several such stretches. But to count as hyperbolic it has to be larger in size than ε₂ in both, and no such range is 0.05 eV wide. Within that stretch it comes nearest at 5.99 eV, where ε is −1.7 + 7.2i across c and 1.8 + 7.3i along c."]}, "run_times": {"this_property": ["r²SCAN+rVV10 single point with independent-particle optics (10 atoms, 256 k-points, 128-point k-mesh for the optics, 172 bands, k·p interpolation between the k-points): 1.9 min on 4 vCPUs (AMD EPYC)."]}}